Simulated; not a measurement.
{"material": "amorphous Hf₀.₉Nb₀.₁O₂.₀₅ on 4H-SiC", "family": "amorphous insulators on GaN and silicon carbide", "design": {"channel": "4H-SiC", "host": "Hf", "guest": "Nb", "share": 0.1, "nitrogen": 0}, "what": "one cell of amorphous Hf₀.₉Nb₀.₁O₂.₀₅", "formula": "Hf32Nb4O74", "method": "Quenched from the melt with the learned potential PET-MAD, which also gave the vibrations, and relaxed with its cell in r²SCAN (our DFT code). The gap with vibrations is from one snapshot, so its difference from the gap at rest is noisy. A gap is at Γ. It passes over one filled level for every 20 anions, and up to as many empty ones that are spread over fewer than ten atoms. The optical permittivity is from r²SCAN in VASP.", "check_against_measurements": {"summary": "Barriers for holes were compared with 18 photoemission values from three groups, mostly of simple oxides on GaN. A change of insulator within one group's values was 0.63 eV off, against 1.03 eV for predicting no change, but among the metal oxides alone it was hardly better than predicting no change. Barriers for electrons failed the same check (1.6 eV off, no better than no change), and oxynitrides, the interface's own dipole and the other properties are unchecked.", "properties": {"barrier for holes": {"bar": "missed, with an error in a change of 0.63 eV, where 0.5 was allowed and predicting no change gives 1.03", "least_change_taken_as_resolved": "0.65 eV"}}, "failed": {"barrier for electrons": "an error in a change of 1.63 eV, against a bar of 0.50 and 1.60 for predicting no change"}}, "known_limit": "Against 12 measured cases on GaN and SiC, ten of this method's conduction edges were within about 0.8 eV, as often high as low. MgO's was about 3 eV too low, and that of an oxide of Al and Ti 1.5 eV too high. So a change in the barrier for electrons between insulators was no better than predicting none.", "caveats": ["By our own rule, a cell is partly crystallised if its cations' strongest Bragg peak is over half a perfect crystal's. Glassy ones have 0.15 to 0.4 of it, and some lie between.", "The hybrid's gaps of these glasses can miss those of real films by about 2 eV either way. Silica's is 9.9 eV against a measured 8.9 (Afanas'ev and Stesmans, 2000), and MgO's barriers on GaN are 2.3 eV for holes and 0.1 for electrons, against a measured 1.2 and 2.8 (Supardan and colleagues, 2019)."], "quench_ps": 13.8, "partly_crystallised": false, "density_g_cm3": 8.114, "optical_permittivity_zz": 4.103, "gap_ev": {"r2scan": 4.313, "hse06": 5.37, "dielectric_dependent_pbe0": 6.084, "dielectric_dependent_pbe0_with_vibrations": 5.78}, "cations": {"Hf": {"anions_around": 6.344, "median_bond_angstrom": 2.117}, "Nb": {"anions_around": 5.5, "median_bond_angstrom": 1.952}}, "largest_force_left_ev_angstrom": 0.032, "structure_from_learned_potential": {"lattice_angstrom": [[11.419, 0.0, 0.0], [0.0, 11.419, 0.0], [0.0, 0.0, 11.419]], "sites_fractional": [["O", 0.2912, 0.7278, 0.1939], ["O", 0.2202, 0.8491, 0.0043], ["O", 0.9172, 0.8749, 0.9284], ["O", 0.3986, 0.1952, 0.8595], ["O", 0.6004, 0.9853, 0.4731], ["Hf", 0.6921, 0.3569, 0.1351], ["O", 0.7935, 0.9704, 0.5779], ["O", 0.3027, 0.667, 0.7166], ["O", 0.0439, 0.9696, 0.7817], ["Nb", 0.2542, 0.7412, 0.8557], ["O", 0.2086, 0.0614, 0.8704], ["Hf", 0.9306, 0.7516, 0.0619], ["O", 0.7169, 0.0997, 0.3162], ["O", 0.4023, 0.5314, 0.192], ["Hf", 0.0433, 0.1316, 0.3821], ["O", 0.4357, 0.1259, 0.3534], ["Hf", 0.0701, 0.9949, 0.9674], ["Hf", 0.0281, 0.5233, 0.8611], ["Hf", 0.0137, 0.8559, 0.4899], ["Hf", 0.223, 0.5607, 0.1337], ["Hf", 0.8569, 0.1452, 0.6033], ["O", 0.536, 0.7146, 0.1134], ["O", 0.7222, 0.8424, 0.2845], ["Hf", 0.1795, 0.0369, 0.6922], ["O", 0.2213, 0.4441, 0.5416], ["O", 0.3738, 0.4518, 0.9358], ["O", 0.284, 0.8816, 0.7692], ["O", 0.8777, 0.6717, 0.2169], ["O", 0.994, 0.5142, 0.6807], ["O", 0.4336, 0.568, 0.4783], ["O", 0.7143, 0.7058, 0.5516], ["Hf", 0.4047, 0.8246, 0.079], ["O", 0.1288, 0.2568, 0.4685], ["O", 0.6781, 0.5289, 0.0937], ["O", 0.5951, 0.3039, 0.2926], ["O", 0.8319, 0.0869, 0.7772], ["Hf", 0.7271, 0.6767, 0.8822], ["Hf", 0.3258, 0.8074, 0.6084], ["Hf", 0.4197, 0.3216, 0.213], ["O", 0.7674, 0.5506, 0.7481], ["O", 0.5771, 0.4468, 0.5835], ["O", 0.6272, 0.2901, 0.7813], ["O", 0.4975, 0.7993, 0.6285], ["O", 0.1664, 0.4259, 0.7773], ["O", 0.4754, 0.2331, 0.5594], ["Hf", 0.7213, 0.3947, 0.6719], ["O", 0.2115, 0.5692, 0.3275], ["Hf", 0.8721, 0.6299, 0.6088], ["O", 0.9336, 0.7904, 0.6516], ["O", 0.0934, 0.7938, 0.3399], ["O", 0.9619, 0.3717, 0.9398], ["O", 0.7411, 0.2599, 0.0013], ["O", 0.1707, 0.0093, 0.3477], ["Hf", 0.8663, 0.2284, 0.893], ["Hf", 0.3849, 0.6578, 0.3327], ["O", 0.8983, 0.624, 0.9315], ["Nb", 0.7514, 0.9605, 0.3837], ["Hf", 0.0971, 0.3611, 0.6238], ["Hf", 0.8526, 0.392, 0.378], ["O", 0.3497, 0.8071, 0.4265], ["O", 0.7055, 0.2276, 0.5575], ["O", 0.8474, 0.3509, 0.2139], ["Hf", 0.0266, 0.628, 0.3058], ["Hf", 0.8807, 0.9138, 0.7659], ["O", 0.0879, 0.6885, 0.1359], ["Nb", 0.2889, 0.3461, 0.8586], ["O", 0.0062, 0.4626, 0.411], ["O", 0.1044, 0.6866, 0.8579], ["O", 0.3959, 0.1814, 0.1288], ["Hf", 0.3401, 0.9884, 0.3886], ["Hf", 0.3955, 0.4059, 0.5427], ["O", 0.0639, 0.4738, 0.1991], ["O", 0.8807, 0.2953, 0.7074], ["Hf", 0.6228, 0.9061, 0.6404], ["O", 0.2461, 0.3741, 0.1763], ["O", 0.0209, 0.0584, 0.5634], ["O", 0.7509, 0.7504, 0.0454], ["Hf", 0.6258, 0.5829, 0.4711], ["Hf", 0.3265, 0.0888, 0.0038], ["O", 0.182, 0.0425, 0.1004], ["Hf", 0.5845, 0.1749, 0.4202], ["Hf", 0.1686, 0.3868, 0.3463], ["Hf", 0.0808, 0.3261, 0.0827], ["O", 0.3532, 0.9283, 0.2166], ["O", 0.32, 0.0013, 0.5694], ["O", 0.3491, 0.3525, 0.3791], ["O", 0.3853, 0.3519, 0.7136], ["Hf", 0.1682, 0.8746, 0.192], ["O", 0.0083, 0.9037, 0.1211], ["O", 0.1454, 0.4853, 0.9928], ["Hf", 0.4996, 0.5484, 0.0288], ["O", 0.1604, 0.214, 0.696], ["O", 0.4425, 0.9604, 0.9848], ["O", 0.5555, 0.0502, 0.7154], ["O", 0.7945, 0.4779, 0.5309], ["Hf", 0.6937, 0.6739, 0.2061], ["O", 0.5612, 0.6813, 0.3358], ["O", 0.8999, 0.2319, 0.4457], ["O", 0.9479, 0.6862, 0.4585], ["O", 0.7233, 0.5272, 0.3311], ["O", 0.7185, 0.8233, 0.7777], ["O", 0.352, 0.6701, 0.9789], ["O", 0.9218, 0.9767, 0.378], ["Nb", 0.5014, 0.2049, 0.7269], ["O", 0.1522, 0.8569, 0.5831], ["O", 0.2106, 0.2604, 0.9795], ["O", 0.5757, 0.6082, 0.8857], ["O", 0.9842, 0.1492, 0.9913], ["O", 0.5232, 0.3745, 0.0792], ["O", 0.0721, 0.2451, 0.2488]]}, "structure_after_r2scan": {"lattice_angstrom": [[11.882, 0.315, -0.096], [0.315, 10.943, -0.164], [-0.096, -0.164, 11.45]], "sites_fractional": [["O", 0.2872, 0.7186, 0.1916], ["O", 0.216, 0.8629, 0.0093], ["O", 0.9154, 0.8894, 0.9359], ["O", 0.3974, 0.2034, 0.8607], ["O", 0.6089, 0.9896, 0.4857], ["Hf", 0.6903, 0.3449, 0.1416], ["O", 0.8002, 0.9849, 0.5894], ["O", 0.3108, 0.6371, 0.7284], ["O", 0.0487, 0.9458, 0.7848], ["Nb", 0.257, 0.7318, 0.8542], ["O", 0.2015, 0.0723, 0.8549], ["Hf", 0.9331, 0.7585, 0.059], ["O", 0.7207, 0.0949, 0.3322], ["O", 0.3912, 0.5166, 0.1785], ["Hf", 0.0392, 0.1221, 0.3885], ["O", 0.437, 0.1228, 0.3623], ["Hf", 0.0792, 0.9909, 0.9628], ["Hf", 0.0441, 0.5266, 0.8547], ["Hf", 0.0213, 0.8427, 0.4943], ["Hf", 0.2181, 0.5438, 0.1296], ["Hf", 0.8718, 0.1583, 0.6208], ["O", 0.5396, 0.7202, 0.1227], ["O", 0.7127, 0.828, 0.31], ["Hf", 0.1637, 0.0229, 0.6871], ["O", 0.2107, 0.4323, 0.5327], ["O", 0.4073, 0.457, 0.9134], ["O", 0.282, 0.8667, 0.763], ["O", 0.8826, 0.6741, 0.2068], ["O", 0.988, 0.513, 0.6758], ["O", 0.3662, 0.6067, 0.5091], ["O", 0.7146, 0.7367, 0.5477], ["Hf", 0.4015, 0.8286, 0.0851], ["O", 0.1503, 0.2304, 0.4678], ["O", 0.6797, 0.5207, 0.1044], ["O", 0.5879, 0.299, 0.2952], ["O", 0.8546, 0.0985, 0.7889], ["Hf", 0.7334, 0.68, 0.8812], ["Hf", 0.3316, 0.7747, 0.6013], ["Hf", 0.427, 0.3183, 0.2111], ["O", 0.7613, 0.567, 0.7351], ["O", 0.564, 0.4801, 0.5663], ["O", 0.6033, 0.3143, 0.7778], ["O", 0.494, 0.8047, 0.6312], ["O", 0.1575, 0.4065, 0.7623], ["O", 0.4889, 0.2504, 0.563], ["Hf", 0.7005, 0.4015, 0.6669], ["O", 0.2031, 0.5595, 0.3203], ["Hf", 0.8699, 0.6336, 0.6078], ["O", 0.9385, 0.7892, 0.65], ["O", 0.0909, 0.7811, 0.3381], ["O", 0.9942, 0.3795, 0.9473], ["O", 0.7562, 0.2782, 0.9961], ["O", 0.1628, 0.9996, 0.3435], ["Hf", 0.8825, 0.2531, 0.8957], ["Hf", 0.3675, 0.6411, 0.3356], ["O", 0.9052, 0.6293, 0.922], ["Nb", 0.759, 0.9549, 0.4042], ["Hf", 0.0825, 0.3551, 0.6087], ["Hf", 0.8578, 0.3958, 0.3847], ["O", 0.3541, 0.8134, 0.4185], ["O", 0.719, 0.242, 0.5547], ["O", 0.8261, 0.3094, 0.2431], ["Hf", 0.0232, 0.6184, 0.2959], ["Hf", 0.8835, 0.9171, 0.7708], ["O", 0.0872, 0.6833, 0.1281], ["Nb", 0.2928, 0.3703, 0.86], ["O", 0.0127, 0.455, 0.396], ["O", 0.105, 0.6979, 0.8499], ["O", 0.409, 0.1723, 0.1193], ["Hf", 0.3293, 0.9955, 0.3943], ["Hf", 0.3826, 0.4266, 0.5487], ["O", 0.0698, 0.4582, 0.1757], ["O", 0.8474, 0.3187, 0.7285], ["Hf", 0.6253, 0.8966, 0.6396], ["O", 0.2489, 0.3462, 0.1869], ["O", 0.0243, 0.0276, 0.5572], ["O", 0.7556, 0.7567, 0.0467], ["Hf", 0.64, 0.5984, 0.4651], ["Hf", 0.3246, 0.0988, 0.9907], ["O", 0.1761, 0.0925, 0.0866], ["Hf", 0.5824, 0.1753, 0.4263], ["Hf", 0.176, 0.3727, 0.3488], ["Hf", 0.0953, 0.2739, 0.0883], ["O", 0.3322, 0.9362, 0.2157], ["O", 0.2972, 0.011, 0.5689], ["O", 0.3634, 0.379, 0.3801], ["O", 0.3603, 0.3428, 0.7032], ["Hf", 0.1659, 0.8657, 0.1996], ["O", 0.0191, 0.9129, 0.1207], ["O", 0.1945, 0.5117, 0.9554], ["Hf", 0.5076, 0.5487, 0.0288], ["O", 0.0562, 0.2001, 0.6889], ["O", 0.4313, 0.9526, 0.9777], ["O", 0.5615, 0.0541, 0.7191], ["O", 0.7852, 0.4826, 0.53], ["Hf", 0.7011, 0.68, 0.1986], ["O", 0.5368, 0.6429, 0.3385], ["O", 0.9317, 0.2559, 0.4839], ["O", 0.9423, 0.677, 0.4531], ["O", 0.7443, 0.545, 0.3302], ["O", 0.7277, 0.8309, 0.7806], ["O", 0.3695, 0.6817, 0.9742], ["O", 0.9191, 0.9667, 0.3803], ["Nb", 0.4951, 0.2109, 0.7294], ["O", 0.1631, 0.8274, 0.5778], ["O", 0.2262, 0.2783, 0.9741], ["O", 0.5943, 0.6051, 0.8966], ["O", 0.9876, 0.1523, 0.9969], ["O", 0.5305, 0.3659, 0.0809], ["O", 0.0648, 0.2356, 0.2604]]}, "run_times": ["r²SCAN and HSE06 on the channel's crystal in our DFT code (8 atoms): 8 s on 16 vCPUs (Intel Xeon).", "melt, quench and vibrations of the glass with PET-MAD, 6 runs (110 atoms): 1,547 to 1,748 s each on 4 vCPUs (AMD EPYC).", "r²SCAN relaxation of the glass in our DFT code, 6 runs (110 atoms): 543 to 1,457 s each on 16 vCPUs (Intel Xeon).", "levels of the glass in our DFT code, once with HSE06 and twice with dielectric-dependent PBE0, 6 runs (110 atoms): 823 to 1,585 s each on 16 vCPUs (Intel Xeon).", "melt and quench of the insulator on the channel with PET-MAD, 10 runs (290 atoms): 942 to 1,781 s each on 16 vCPUs (AMD EPYC, Intel Xeon).", "r²SCAN relaxation of the stack in our DFT code, 10 runs (386 atoms): 286 to 1,109 s each on 16 vCPUs (Intel Xeon)."]}